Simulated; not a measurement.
{"formula": "C7H3BrFNO3", "space_group": "P2_1", "property": "refractive index and optical absorption", "method": {"name": "r²SCAN+rVV10 by independent particles, moved to HSE06's gap, without excitons, local fields, phonons or spin–orbit coupling", "program": "dft", "known_error": "In our tests on three crystals of molecules or rare-gas atoms the refractive index was 6 to 9% too high, partly because their relaxed cells are denser than the measured ones."}, "notes": ["Local fields, which are strong in a molecule or a molecular ion, would lower the index most along its bonds, and can halve the birefringence, though they hardly changed a carbonate's.", "The onsets rest on HSE06's gap, which is too narrow in such crystals, and leave out excitons, which lower a real edge and so take back much of that error, or reverse it. In our two tests, that gap lay 0.3 and 0.4 eV above the measured edge of absorption.", "Coordinates of k are in the reciprocal axes of the conventional cell.", "The remaining notes are on the crystal's structure and ground state.", "In a crystal of molecules, the gap in r²SCAN+rVV10 was typically 35 to 45% narrower than by G₀W₀ in our tests."], "structure": {"cell": {"a": 4.853, "b": 6.11, "c": 12.881, "beta": 96.82}, "sites": [["C", "2a", 0.0773, 0, 0.3003], ["C", "2a", 0.0902, 0.71, 0.176], ["C", "2a", 0.0984, 0.0885, 0.7757], ["C", "2a", 0.1113, 0.3815, 0.6497], ["C", "2a", 0.1807, 0.9175, 0.2117], ["C", "2a", 0.1976, 0.177, 0.6887], ["C", "2a", 0.3577, 0.0674, 0.1572], ["H", "2a", 0.1437, 0.1612, 0.328], ["H", "2a", 0.1726, 0.9308, 0.8054], ["H", "2a", 0.3646, 0.0432, 0.0734], ["O", "2a", 0.0655, 0.4618, 0.0404], ["O", "2a", 0.4227, 0.677, 0.0639], ["O", "2a", 0.4813, 0.2174, 0.2041], ["N", "2a", 0.1999, 0.6092, 0.0867], ["Br", "2a", 0.2624, 0.4946, 0.5336], ["F", "2a", 0.3812, 0.0635, 0.6415]], "relaxed_in": "r²SCAN+rVV10", "starting_structure": "a measured one from the Crystallography Open Database"}, "values": {"refractive_index_at_long_wavelengths": 1.84, "electronic_permittivity": 3.39, "refractive_index_at_589_nm": 1.92, "refractive_index_at_589_nm_by_polarisation": {"at 42° from a": 1.69, "along b": 1.91, "at 35° from c": 2.13}, "birefringence_at_long_wavelengths": 0.374, "birefringence_at_589_nm": 0.44, "abbe_number": 14, "onset_of_direct_absorption_at_1_per_μm_eV": 3.56, "onset_above_band_gap_eV": 0.01, "onset_of_direct_absorption_at_10_per_μm_eV": 3.79, "direct_absorption_at_589_nm_per_μm": 0, "efficiency_of_an_ideal_solar_cell_0.5_μm_thick_by_direct_absorption_percent": 1.0}, "ground_state": {"method": "r²SCAN+rVV10", "program": "dft", "energy_above_hull_meV_per_atom": 501, "magnetic_order": "none"}, "notes_on_the_results": {"notes": ["Every transition is moved up by 1.05 eV, which makes the least direct gap 3.56 eV, as in HSE06. That is also its band gap, to within 0.02 eV.", "The transition across r²SCAN+rVV10's least direct gap, at a point near k = (0.5, 0.4, 0), is weak: its Kane energy 2|p|²/m is 0.08 eV, as a mean over polarisations. That is summed over the 2 transitions within about 0.03 eV of the lowest. The first transition at that point whose mean Kane energy is 1 eV or more lies 1.52 eV higher.", "The polarisations' onsets lie close together: their spread, from where one reaches 1 per μm to where all do, is 0.04 eV.", "Up to 11 eV, the mean ε₂, smoothed by 0.1 eV, has 7 peaks, of which the lowest in energy and the most prominent are 3.9 at 4.2 eV, 3.0 at 5.2 eV, 2.9 at 6.7 eV and 2.4 at 9.6 eV.", "The remaining notes are on the crystal's structure and ground state.", "Its volume ends 5% smaller than in the measured structure from which it began. The calculation leaves out thermal and zero-point expansion."]}, "run_times": {"this_property": ["HSE06 single point with band energies (32 atoms, 30 k-points, bands at 8 k-points): 45 s on 16 vCPUs (AMD EPYC).", "r²SCAN+rVV10 single point with independent-particle optics (32 atoms, 48 k-points, 24-point k-mesh for the optics, 154 bands, k·p interpolation between the k-points): 24 s on 16 vCPUs (AMD EPYC).", "r²SCAN+rVV10 single point with independent-particle optics (32 atoms, 48 k-points, 1 k-point for the optics, 48 empty bands): 25 s on 16 vCPUs (AMD EPYC).", "Together these used 25 vCPU-minutes."]}}